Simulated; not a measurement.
{"material": "amorphous SiO₂/largely crystalline HfO₂ with an oxide layer of 75% Te and 25% Sr", "family": "dipole layers between amorphous silica and largely crystalline hafnia", "design": {"dopant": "Sr", "codopant": "Te", "share": 75}, "added_cations_1e14_per_cm2": {"Sr": 1.81, "Te": 5.44}, "method": "Learned potentials made this structure. NEP89 quenched the two films, and PET-MAD relaxed them, and then, with every mass set to 25 u, melted the middle of the stack at 5000 K, held it at 3200 K for 4.5 ps, cooled it to 1400 K in 9 ps and then to 100 K, and relaxed it. r²SCAN at 500 eV (PAW, Γ point, dipole correction) then relaxed it for up to 12 steps, towards 0.12 eV/Å. Atoms tagged 0 stayed where the potentials put them, and those tagged 2 moved as one body. The undoped stacks' and crystalline oxides' values were calculated beforehand in the DFT code, with the same PAW files. A threshold shift is the vacuum step of a blank, which is the same stack with a layer of HfO₂, less this stack's.", "check_against_measurements": "This method missed its check: for six elements, differences between mean shifts were 0.32 V off, where 0.25 was allowed and predicting no change gives 0.44. That supports a large change's direction, and not its size. The other quantities are unchecked. Measured with Sr alone, in other stacks: the most negative of five caps of unknown dose (Kirsch et al., Applied Physics Letters, 2008), whose shifts were 0.25 to 0.6 V in size (Sivasubramani et al., VLSI Symposium 2007). No measured shift was compared for Te.", "limits": "There is no silicon channel, gate metal or fixed charge, and the layer was put at the interface by hand. The potentials have no explicit long-range electrostatics. PET-MAD's energies favour large dipoles more than r²SCAN's do, so it probably exaggerates differences between layers. The slab's free faces can set its gap. The melt's height is fixed by an assumed volume for each oxide, which the added thickness mostly repeats.", "note": "This is one small glass. Its step scatters from glass to glass by 0.6 to 1.2 V, depending on the layer, so only the mean of many is a prediction. A state's shares are as the DFT code divides it among the atoms, and another division would give other shares.", "zero_of_the_shifts": "The blank only adds HfO₂ to HfO₂, which should shift nothing, yet its vacuum step lies 0.26 ± 0.05 V from that of the stack with no layer, for an unknown cause. So the zero of these shifts is unsure by about that much, and those from the blank were mostly more negative than the measured ones.", "threshold_shift_of_all_cells_V": {"mean": -0.873, "standard_error": 0.079, "cells": 127, "mean_from_the_stack_with_no_layer": -0.61}, "r2SCAN": {"vacuum_step_hafnia_less_silica_eV": -0.6, "slab_gap_eV": 3.25, "highest_filled_state_shares": {"O": 0.95, "Si": 0.0, "Hf": 0.01, "Te": 0.03, "Sr": 0.01}, "lowest_empty_state_shares": {"O": 0.4, "Si": 0.04, "Hf": 0.0, "Te": 0.56, "Sr": 0.0}, "threshold_shift_V": -1.785, "largest_force_left_eV_per_angstrom": 0.108, "dopants": {"Sr": {"effective_coordination_number": 6.36, "oxygen_bond_angstrom": 2.55, "share_of_its_oxygens_on_Si": 0.0, "share_of_its_oxygens_on_Hf": 0.62}, "Te": {"effective_coordination_number": 3.22, "oxygen_bond_angstrom": 1.905, "share_of_its_oxygens_on_Si": 0.15, "share_of_its_oxygens_on_Hf": 0.6}}, "Si_O_Si_bridges": 46, "oxygens_on_one_Si": 4, "O_O_bonds": 0}, "structure_from_the_learned_potentials": {"cell_angstrom": [10.5, 10.5, 30.0], "elements": "O Si Si Si O O O Si O O O Si Si O Si O Si Si Si O Si O O Si O O O Si Si O O O O O Si O O Si O O Si O O O O Si O O Si O O O O Si O Si O O O Si Si O O Si O O O O O O O O Hf O O Hf O O O O Hf O O Hf Hf O Hf O O O Hf O Hf O O O O O Hf O Hf O O O Hf O O Hf O O Hf Hf O O Hf O O O O Hf Hf O O O O Hf O Hf O O Hf O O O Hf O O O Hf O Hf O O Hf O O O O Te O O O O O O Sr O Sr Te O Te Te O Te Te O", "tags": "1110001111100100011011100101100111000101100000110010101100000111001000012121221112122112221111122121211122121111212222112211112222121122222211211111111111111111111111", "positions_angstrom": [[4.307, 2.721, 12.117], [4.736, 4.084, 11.344], [6.58, 7.131, 9.227], [1.159, 3.825, 6.042], [6.919, 7.622, 6.057], [6.469, 1.469, 6.279], [10.452, 4.122, 9.991], [9.358, 3.476, 10.985], [10.273, 7.878, 13.695], [7.936, 0.527, 11.294], [3.041, 8.213, 10.73], [8.874, 3.632, 6.367], [10.361, 4.846, 8.542], [5.974, 1.049, 13.217], [3.841, 4.795, 5.845], [1.033, 4.197, 7.628], [7.846, 0.888, 6.956], [7.44, 1.388, 9.981], [3.296, 9.774, 10.264], [4.77, 3.497, 5.446], [7.396, 5.352, 11.4], [10.05, 0.864, 10.136], [2.003, 9.122, 13.054], [8.081, 8.376, 6.941], [1.217, 0.791, 8.278], [8.811, 4.75, 11.865], [1.856, 8.238, 7.459], [2.839, 7.95, 12.322], [0.604, 10.428, 9.43], [8.982, 2.022, 6.66], [10.392, 9.069, 8.911], [6.355, 4.117, 11.351], [5.653, 7.618, 10.49], [6.804, 6.457, 12.448], [2.26, 1.358, 7.176], [3.602, 4.779, 7.444], [3.718, 9.927, 8.669], [9.482, 0.832, 11.636], [2.317, 4.683, 5.253], [8.221, 2.822, 10.03], [5.124, 1.303, 11.848], [7.567, 8.204, 8.5], [1.594, 2.268, 6.027], [10.159, 4.002, 5.415], [4.715, 6.122, 5.524], [6.066, 3.047, 6.33], [4.39, 5.576, 11.889], [5.893, 1.575, 10.408], [0.318, 7.854, 7.935], [0.245, 6.421, 8.708], [1.793, 10.31, 10.494], [8.157, 9.908, 6.4], [3.263, 0.458, 15.652], [4.162, 3.597, 8.387], [1.434, 6.38, 15.495], [5.313, 6.939, 11.966], [7.372, 3.883, 5.805], [3.384, 2.216, 7.988], [7.768, 0.681, 8.542], [3.17, 9.232, 7.292], [5.41, 7.195, 6.534], [4.035, 4.018, 9.904], [7.529, 5.989, 9.909], [0.475, 9.369, 13.57], [5.585, 6.609, 8.049], [2.811, 0.039, 6.399], [4.189, 0.046, 11.377], [9.612, 7.793, 6.814], [8.996, 4.578, 7.69], [4.389, 8.449, 6.602], [5.712, 3.369, 7.901], [6.816, 8.441, 17.461], [4.244, 0.016, 24.318], [2.002, 6.564, 12.606], [5.716, 0.017, 22.933], [3.209, 0.13, 20.65], [2.951, 8.773, 24.69], [8.236, 7.015, 22.739], [5.771, 1.903, 16.109], [1.896, 8.773, 21.088], [0.488, 1.698, 19.265], [8.239, 3.516, 22.74], [9.794, 2.371, 12.108], [4.244, 3.516, 24.321], [6.828, 5.269, 23.225], [9.9, 3.541, 19.14], [5.871, 5.167, 19.327], [5.711, 7.017, 22.931], [0.145, 1.766, 24.741], [0.144, 8.767, 24.744], [5.404, 9.06, 18.76], [0.53, 1.638, 17.242], [8.448, 3.487, 20.652], [7.152, 8.689, 21.015], [3.792, 4.15, 15.718], [2.99, 0.017, 22.733], [5.392, 8.765, 24.746], [4.833, 7.007, 19.086], [9.496, 3.516, 24.322], [1.157, 9.285, 17.228], [1.577, 5.271, 23.219], [4.413, 1.802, 21.029], [9.53, 1.653, 20.705], [1.91, 3.494, 19.007], [1.581, 1.768, 23.218], [0.46, 7.019, 22.928], [2.033, 7.19, 19.081], [6.831, 1.766, 23.226], [4.404, 0.433, 18.864], [9.712, 8.792, 20.777], [0.712, 8.808, 19.312], [8.454, 7.113, 20.617], [5.716, 3.517, 22.934], [1.766, 5.161, 20.979], [1.58, 8.769, 23.217], [0.465, 0.018, 22.928], [0.142, 5.268, 24.744], [5.389, 5.268, 24.747], [7.473, 6.441, 18.982], [5.821, 1.803, 19.55], [9.494, 7.017, 24.321], [8.242, 0.01, 22.741], [1.823, 1.868, 21.056], [9.129, 8.727, 16.339], [7.115, 3.414, 19.182], [8.395, 10.406, 20.536], [2.988, 3.519, 22.737], [9.498, 0.014, 24.32], [8.202, 5.269, 24.695], [8.205, 1.769, 24.696], [3.373, 7.141, 20.589], [2.948, 5.272, 24.69], [4.572, 3.402, 19.015], [4.003, 8.794, 17.275], [6.829, 8.767, 23.224], [2.984, 7.026, 22.735], [0.463, 3.519, 22.929], [2.952, 1.769, 24.69], [4.241, 7.018, 24.319], [5.392, 1.766, 24.747], [3.25, 3.499, 20.63], [4.317, 5.259, 20.784], [8.202, 8.766, 24.697], [9.926, 0.074, 16.577], [9.638, 7.47, 18.679], [10.08, 10.171, 12.521], [1.767, 0.088, 19.285], [9.712, 10.444, 18.755], [0.59, 5.071, 19.387], [7.103, 5.232, 21.108], [9.669, 5.385, 20.738], [5.82, 5.124, 17.27], [4.388, 7.929, 12.849], [5.112, 6.43, 15.026], [8.29, 0.85, 15.482], [3.197, 2.298, 17.057], [7.098, 1.758, 21.144], [3.473, 6.344, 16.985], [5.573, 4.688, 15.422], [4.384, 8.944, 20.586], [8.28, 7.276, 17.23], [2.648, 9.283, 15.99], [0.574, 10.216, 14.906], [0.622, 6.172, 13.89], [6.44, 0.51, 15.136], [6.906, 0.08, 19.145]]}, "structure_after_r2SCAN": {"cell_angstrom": [10.5, 10.5, 30.0], "elements": "O Si Si Si O O O Si O O O Si Si O Si O Si Si Si O Si O O Si O O O Si Si O O O O O Si O O Si O O Si O O O O Si O O Si O O O O Si O Si O O O Si Si O O Si O O O O O O O O Hf O O Hf O O O O Hf O O Hf Hf O Hf O O O Hf O Hf O O O O O Hf O Hf O O O Hf O O Hf O O Hf Hf O O Hf O O O O Hf Hf O O O O Hf O Hf O O Hf O O O Hf O O O Hf O Hf O O Hf O O O O Te O O O O O O Sr O Sr Te O Te Te O Te Te O", "tags": "1110001111100100011011100101100111000101100000110010101100000111001000012121221112122112221111122121211122121111212222112211112222121122222211211111111111111111111111", "positions_angstrom": [[4.271, 2.718, 12.123], [4.717, 4.077, 11.345], [6.57, 7.14, 9.234], [1.159, 3.825, 6.042], [6.919, 7.622, 6.057], [6.469, 1.469, 6.279], [10.424, 4.111, 9.986], [9.316, 3.461, 10.968], [10.178, 7.707, 13.451], [7.895, 0.518, 11.26], [3.023, 8.187, 10.693], [8.874, 3.632, 6.367], [10.361, 4.846, 8.542], [5.896, 1.004, 13.223], [3.841, 4.795, 5.845], [1.033, 4.197, 7.628], [7.846, 0.888, 6.956], [7.389, 1.392, 9.968], [3.275, 9.754, 10.258], [4.77, 3.497, 5.446], [7.357, 5.343, 11.411], [10.029, 0.877, 10.104], [1.904, 9.032, 12.976], [8.081, 8.376, 6.941], [1.217, 0.791, 8.278], [8.778, 4.736, 11.847], [1.856, 8.238, 7.459], [2.802, 7.888, 12.281], [0.592, 10.433, 9.426], [8.982, 2.022, 6.66], [10.392, 9.069, 8.911], [6.333, 4.092, 11.403], [5.662, 7.665, 10.49], [6.781, 6.464, 12.446], [2.26, 1.358, 7.176], [3.602, 4.779, 7.444], [3.718, 9.927, 8.669], [9.441, 0.807, 11.596], [2.317, 4.683, 5.253], [8.171, 2.826, 10.015], [5.074, 1.292, 11.848], [7.567, 8.204, 8.5], [1.594, 2.268, 6.027], [10.159, 4.002, 5.415], [4.715, 6.122, 5.524], [6.066, 3.047, 6.33], [4.378, 5.595, 11.8], [5.844, 1.576, 10.402], [0.318, 7.854, 7.935], [0.245, 6.421, 8.708], [1.777, 10.297, 10.487], [8.157, 9.908, 6.4], [3.057, 0.084, 15.542], [4.162, 3.597, 8.387], [1.182, 6.141, 15.334], [5.296, 6.946, 11.952], [7.372, 3.883, 5.805], [3.384, 2.216, 7.988], [7.768, 0.681, 8.542], [3.17, 9.232, 7.292], [5.41, 7.195, 6.534], [4.024, 3.985, 9.903], [7.478, 5.964, 9.909], [0.353, 9.212, 13.445], [5.585, 6.609, 8.049], [2.811, 0.039, 6.399], [4.155, 0.032, 11.369], [9.612, 7.793, 6.814], [8.996, 4.578, 7.69], [4.389, 8.449, 6.602], [5.712, 3.369, 7.901], [6.508, 8.117, 17.315], [3.961, -0.321, 24.191], [2.015, 6.478, 12.551], [5.433, -0.32, 22.806], [2.94, -0.208, 20.533], [2.668, 8.437, 24.563], [7.954, 6.678, 22.611], [5.539, 1.54, 16.177], [1.614, 8.428, 20.962], [0.209, 1.358, 19.183], [7.957, 3.179, 22.613], [9.746, 2.343, 12.084], [3.961, 3.18, 24.193], [6.545, 4.932, 23.097], [9.625, 3.194, 19.044], [5.588, 4.835, 19.201], [5.428, 6.681, 22.804], [-0.138, 1.429, 24.614], [-0.138, 8.431, 24.616], [5.126, 8.724, 18.658], [0.284, 1.318, 17.153], [8.156, 3.155, 20.527], [6.863, 8.343, 20.868], [3.5, 3.764, 15.642], [2.708, -0.319, 22.605], [5.109, 8.428, 24.619], [4.544, 6.667, 18.969], [9.213, 3.179, 24.194], [0.88, 8.965, 17.115], [1.295, 4.934, 23.092], [4.137, 1.469, 20.887], [9.246, 1.314, 20.61], [1.621, 3.166, 18.902], [1.298, 1.432, 23.09], [0.177, 6.683, 22.801], [1.745, 6.853, 18.952], [6.548, 1.43, 23.099], [4.122, 0.087, 18.739], [9.432, 8.46, 20.661], [0.437, 8.471, 19.193], [8.169, 6.783, 20.485], [5.433, 3.181, 22.806], [1.483, 4.842, 20.838], [1.297, 8.432, 23.089], [0.182, -0.318, 22.8], [-0.14, 4.931, 24.616], [5.106, 4.931, 24.619], [7.19, 6.122, 18.829], [5.547, 1.471, 19.397], [9.211, 6.68, 24.193], [7.959, -0.326, 22.613], [1.546, 1.536, 20.928], [8.819, 8.455, 16.237], [6.843, 3.08, 19.042], [8.117, 10.075, 20.422], [2.706, 3.182, 22.609], [9.216, -0.322, 24.192], [7.92, 4.932, 24.567], [7.922, 1.432, 24.568], [3.082, 6.802, 20.468], [2.666, 4.936, 24.563], [4.29, 3.078, 18.887], [3.69, 8.424, 17.192], [6.547, 8.43, 23.096], [2.702, 6.69, 22.607], [0.181, 3.182, 22.801], [2.67, 1.433, 24.562], [3.958, 6.682, 24.192], [5.11, 1.43, 24.619], [2.978, 3.169, 20.509], [4.038, 4.923, 20.664], [7.92, 8.43, 24.569], [9.677, -0.226, 16.493], [9.333, 7.173, 18.544], [10.02, 10.091, 12.406], [1.492, -0.254, 19.178], [9.438, 10.128, 18.647], [0.304, 4.722, 19.254], [6.824, 4.897, 20.965], [9.4, 5.062, 20.606], [5.522, 4.829, 17.126], [4.347, 7.918, 12.829], [4.778, 6.011, 14.831], [8.045, 0.602, 15.416], [2.906, 1.908, 16.974], [6.81, 1.435, 21.002], [3.174, 5.978, 16.878], [5.26, 4.309, 15.314], [4.102, 8.606, 20.471], [7.988, 6.982, 17.093], [2.389, 8.938, 15.902], [0.346, 9.97, 14.831], [0.528, 6.003, 13.664], [6.22, 0.247, 15.09], [6.63, -0.26, 19.027]]}, "run_times": ["melt and quench of 2 cells with the learned potential PET-MAD, 64 runs (166 atoms): 2,461 to 4,590 s each on 4 vCPUs (AMD EPYC, Intel Xeon).", "r²SCAN relaxation, 128 runs (166 atoms): 135 to 1,340 s each on 16 vCPUs (AMD EPYC, Intel Xeon).", "HSE06 single point, 3 runs (166 atoms): 553 to 999 s each on 16 vCPUs (AMD EPYC, Intel Xeon)."]}